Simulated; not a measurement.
{"title": "A matched pair for the selective deposition of Ru: Ru(EtCp)₂, with phenol as the inhibitor, on Ru(0001) and on Si₃N₄", "precursor": "Ru(EtCp)₂ [bis(ethylcyclopentadienyl)ruthenium]", "inhibitor": "phenol", "series": ["Selective deposition: Ru(EtCp)₂ [bis(ethylcyclopentadienyl)ruthenium], after each inhibitor, on two surfaces. The first is bare Ru(0001), and the second is amorphous Si₃N₄ with 4.3 NH₂ and 4.3 NH per nm²"], "method": "Plane-wave PAW DFT, on periodic slabs. Learned potentials quenched any glass and proposed the poses and paths, and r²SCAN+rVV10 refined the lowest, so it gives the structures, bond lengths and charges. The other functionals' energies are single points on those structures, with hybrids only where the slab has a gap. A lower pose or path may exist, and only a few sorts of first reaction were searched. On a layer those were up to three sorts at what is left of the surface, and one attack on the inhibitor.", "known_errors": "Such calculations failed our test of whether they predict a measured selectivity. A kinetic rule, which we fixed beforehand, turned their energies into a call of growth on one surface, on the other, or with no selectivity. It was right for 22 of 50 published cases (44%), where always saying “no selectivity” is right for 25. Of the 25 selective cases it got 6 and had 3 backwards, and it called 9 of the other 25 selective. Where all the functionals agreed it was right for 19 of 38. On 24 further cases it got 11, as does that same guess. This tests the slabs, the energies and that rule together, and says nothing of any one energy's accuracy. The simpler comparisons of rates that are given here weren't tested themselves, and neither they nor the methods' agreement should be read as a forecast of whether or where a film grows. Each surface is one small, ideal patch, which is taken to stay as it is. A rate is that of the most reactive site that was found, however scarce, so a face with few such sites can seem as reactive as one with many. Steps, grain boundaries, dirt, later reactions, the precursor's decomposition in the gas and the growth of nuclei are left out, so a ratio of first steps' rates isn't a film's selectivity. This method's transition states missed our check against measurements: r²SCAN+rVV10 put 18 of 19, mostly of small molecules on silicon and metals, lower against the gas than experiments do, and was off by 0.38 eV on average (76% of their mean size, or 3.7 decades in a rate at 250 °C), and rev-vdW-DF2 by 0.30 eV (59%). A second check judged r²SCAN+rVV10's mean errors by pass marks that we fixed beforehand. Its measurements are mostly of small molecules, and its desorptions mostly of weakly bound ones, near 200 K. The 55 free-energy barriers to desorption from metals were 22% off, mostly too high, which passes, but is no better than guessing one value for all (rev-vdW-DF2 was 30% off, mostly too low, and misses). Without Au and Ag r²SCAN+rVV10's error is 32%, which would miss. The 31 on bare oxides and graphite were 18% off, which passes (rev-vdW-DF2 was 29% off, and misses). The 20 prefactors of desorption were 1.5 decades off, mostly too high, which only just passes, but is no better than guessing one value for all. The 16 free-energy barriers to a first reaction on metals were 26% off, mostly too low, which misses (rev-vdW-DF2 was 26% off, mostly too low, and misses). The 14 free-energy barriers to a layer's decomposition on metals were 51% off, mostly too high, which misses, and is no better than guessing one value for all (rev-vdW-DF2 was 50% off, and misses). The worst was four times too high, in a perfect layer that left its fragments no free site, and 3 more layers gave no value. The 10 chances that a precursor reacts at a collision were 4.2 decades off, too high in 8, which misses, and is no better than guessing one value for all (rev-vdW-DF2 was 4.0 decades off, too high in 8, and misses). About half of those references are our estimates from the dose that saturates a face, whereas the calculation is for its best site. The 12 chances that H₂ or CH₄ reacts at a collision with a metal were 1.6 decades off, too high in 12, which passes (rev-vdW-DF2 was 1.0 decades off, too high in 10, and passes). The 43 full layers' densities were 27% off, which misses. On metals the outcome was right for 42 of 43 molecules that react on heating, and 18 of 27 that leave whole, which misses. Another 5 of its slowest cases hadn't ended. No rate was checked for a precursor of Mo, Ru or Hf, on a native oxide, or for any precursor on a layer. The Si₃N₄ slab isn't in its lowest form. The values here count from the slab as it was prepared, unless they say otherwise.", "definitions": "Energies are electronic ones, in eV, with no zero-point term. A binding energy, a top and a reaction energy count from the surface and the molecule apart, and are negative where they lie lower. A reaction's top is its highest saddle, or what stands in for one, and its products may lie higher still. Its barrier is that top above the whole molecule's bound state, as it's given. No barrier was searched between that state and the gas or a path's start, so the desorption barrier is taken as the binding's size. A reaction's values are those of the site where its path was followed, and its product may lie lower at another. A table of the fastest reaction's rates takes each method's own fastest at each temperature. But on a layer each reaction's way in from the gas was followed too, and gives the top where it's the harder step. A star marks what is bound to the surface, and ·H a molecule or ligand that has taken up a hydrogen.", "rates": {"about": "Rates are by transition-state theory, from each named method's energies on r²SCAN+rVV10's structures, with a value for each temperature. The spread is the range of the methods' logarithms. rev-vdW-DF2 and optB88-vdW are close kin, so their agreement shows little. Gases are ideal, with their translation, rigid rotation, symmetry number and spin. Calculated vibrations are r²SCAN+rVV10's harmonic ones, of the whole molecule and of the surface's light atoms that it engages. A small imaginary one counts as real, and any under 50 cm⁻¹ is raised to that. Estimated vibrations come from a rule of ours, which turns a gas's rigid motions into soft vibrations and is fitted to calculated ones, so their prefactors are only typical ones. On 919 calculated states, most of them outside that fit, it misses the free energy's thermal part by 12% on average (about 13-fold in a rate at 280 °C), and by far more with bulky ligands, so it's shifted to match a like calculated state where there is one. For a bulky precursor that is bonded or reacting on an insulator's layer, that shift instead comes from fits of ours to how tightly its structure is held, made on about 4,000 calculated states. With each face left out in turn, they miss those states' thermal part by 5% on average (about threefold in a rate at 250 °C). They're less sure in the most crowded states, and at a top that is no saddle. On a conductor's layer the same fits are used, and are less sure, since they were made on insulators. They're corrected there by half of their mean miss on the clean face, for that precursor or else for others. Every site is taken to cover 0.2 nm², to match the calculated one, to ignore its neighbours and to trap each molecule that strikes it while it's empty. Desorption follows from that by detailed balance. “At once” marks a constant over kT/h, about 10¹³ s⁻¹, where this theory fails and no spread is given. A reaction's rate is how fast an unreacted site is converted for good, if that were its only reaction. A product can fall back until its by-product leaves, or until a further step uses it up, which is assumed to take a second. Only the time that a site spends unreacted is counted, so a rate can exceed that step's. An H atom that splits off an arriving molecule on a metal is assumed not to return. The rate includes the wait for a molecule, so it can't exceed the collisions, and methods that all reach that limit may still differ on the barrier. Tunnelling, other conformers and a weakly bound molecule's free gliding are left out, so the spread isn't the whole error. These are single steps on an ideal face, and not rates of growth.", "celsius": [150, 250, 350], "pressures_Pa": {"precursor": 10, "inhibitor": 100}}, "surfaces": {"Ru(0001)": {"is": "bare Ru(0001)", "work_function_eV": {"r²SCAN+rVV10": 5.15}}, "Si₃N₄": {"is": "amorphous Si₃N₄ with 4.3 NH₂ and 4.3 NH per nm²", "note": "This is one patch of 1.2 nm² of one glass, whose sites differ from each other and from other patches'. Its top has tetrahedra that share an edge, which may be unusually reactive.", "slab's_band_edges_from_the_vacuum_eV": {"r²SCAN+rVV10": {"highest_filled": -4.53, "lowest_empty": -0.76}, "HSE06-D3(BJ)": {"highest_filled": -5.15, "lowest_empty": -0.75}}}}, "precursor_on_the_clean_surfaces": {"Ru(0001)": {"cell": "1.01 nm², 64 atoms before the gas, 3×3 k-points and 510 eV", "doubts": ["Some of these results are doubtful; see the notes after them."], "whole_molecule": {"held_by": "3 bonds between its Ru and the face's Ru and 5 bonds between its C and the face's Ru", "shortest_distances_Å": {"its Ru to the face's Ru": 2.56, "its C to the face's Ru": 2.14}, "its_most_stretched_bond": "Ru–C, by 114%", "bader_charge_of_the_bound_molecule_e": -0.38, "binding_energy_eV": {"r²SCAN+rVV10": -3.15, "rev-vdW-DF2": -2.7, "optB88-vdW": -2.62, "spread": "0.53 eV (17%)"}, "vibrations": "calculated", "desorption": {"log10_prefactor_per_second_at_250_C": 18.1, "log10_rate_constant_per_second": {"r²SCAN+rVV10": [-20.3, -13.0, -8.0], "rev-vdW-DF2": [-15.0, -8.6, -4.3], "optB88-vdW": [-14.0, -7.9, -3.7], "spread": [6.3, 5.1, 4.3]}}}, "fastest_reaction_by_r²SCAN+rVV10_at_250_C": {"equation": "Ru(EtCp)₂ → C₁₄H₁₇Ru* + H*, by C–H scission", "doubts": ["Its top is the highest structure on the lowest way through all that DFT's search calculated, and may be no true saddle.", "Some of these results are doubtful; see the notes after them."], "sort": "scission of one of its C–H bonds", "lengths_at_its_top_Å": {"C–H, parting": 1.44}, "bader_charge_of_the_gas's_atoms_at_its_end_e": -0.59, "barrier_eV": {"r²SCAN+rVV10": 0.21, "rev-vdW-DF2": 0.18, "optB88-vdW": 0.22, "spread": "0.04 eV (19%)"}, "reaction_energy_eV": {"r²SCAN+rVV10": -3.94, "rev-vdW-DF2": -3.44, "optB88-vdW": -3.31, "spread": "0.63 eV (16%)"}, "vibrations": "calculated", "log10_prefactor_per_second_at_250_C": 13.0, "notes_on_the_results": {"doubts": ["An approximate top stands in for its transition state, so its rate is rough.", "On its path the molecule comes near its periodic image, so the values include that contact."]}}, "log10_rate_of_the_fastest_reaction_per_site_per_second": {"r²SCAN+rVV10": [4.2, 4.1, 4.1], "rev-vdW-DF2": [4.2, 4.1, 4.1], "optB88-vdW": [4.2, 4.1, 4.1], "spread": [0.0, 0.0, 0.0]}, "other_reactions": [{"equation": "Ru(EtCp)₂ → Ru(EtCp)* + EtCp*", "no_result": "DFT followed it, but its top, its product or its rate was unsound, so its values are left out. As calculated it wasn't clearly faster than those that are given, though it might be."}], "notes_on_the_results": {"doubts": ["The bound molecule comes within 2.3 Å of its periodic image, so its energy includes that contact.", "The bound molecule has a bond far longer than in the gas (Ru–C, by 114%), so it's only loosely called whole. Its binding, and the barriers that count from it, are those of a molecule that has already opened or partly come apart."]}}, "Si₃N₄": {"cell": "1.16 nm², 105 atoms before the gas, 1×1 k-points and 510 eV", "doubts": ["Some of these results are doubtful; see the notes after them."], "whole_molecule": {"held_by": "no bond or hydrogen bond, going by distances", "shortest_distances_Å": {"its H to the face's Si": 2.65}, "bader_charge_of_the_bound_molecule_e": -0.01, "binding_energy_eV": {"r²SCAN+rVV10": -0.91, "rev-vdW-DF2": -0.8, "optB88-vdW": -1.08, "HSE06-D3(BJ)": -1.05, "ωB97M-V": -1.04, "spread": "0.28 eV (31%)"}, "vibrations": "calculated", "desorption": {"log10_prefactor_per_second_at_250_C": 17.6, "log10_rate_constant_per_second": {"r²SCAN+rVV10": [8.0, 9.8, 11.0], "rev-vdW-DF2": [9.3, 10.9, 12.0], "optB88-vdW": [6.0, 8.2, 9.7], "HSE06-D3(BJ)": [6.3, 8.5, 9.9], "ωB97M-V": [6.5, 8.6, 10.0], "spread": [3.3, 2.7, 2.3]}}}, "fastest_reaction_by_r²SCAN+rVV10_at_250_C": {"equation": "N–H* + Ru(EtCp)₂ → N–Ru(EtCp)* + EtCpH", "doubts": ["Some of these results are doubtful; see the notes after them."], "sort": "exchange of its EtCp with the face's N–H", "lengths_at_its_top_Å": {"N–H, parting": 1.43, "H–C, forming": 1.29, "Ru–N, forming": 2.11}, "barrier_eV": {"r²SCAN+rVV10": 2.53, "rev-vdW-DF2": 2.42, "optB88-vdW": 2.37, "HSE06-D3(BJ)": 2.73, "ωB97M-V": 3.03, "spread": "0.66 eV (26%)"}, "reaction_energy_with_the_by_product_in_the_gas_eV": {"r²SCAN+rVV10": 1.74, "rev-vdW-DF2": 1.67, "optB88-vdW": 1.47, "HSE06-D3(BJ)": 1.69, "ωB97M-V": 1.82, "spread": "0.35 eV (20%)"}, "desorption_barrier_of_the_by_product_eV": {"r²SCAN+rVV10": 0.66, "rev-vdW-DF2": 0.56, "optB88-vdW": 0.74, "HSE06-D3(BJ)": 0.54, "ωB97M-V": 0.48, "spread": "0.26 eV (39%)"}, "vibrations": "calculated", "log10_prefactor_per_second_at_250_C": 12.3, "notes_on_the_results": {"doubts": ["A stretch of its way has no located saddle, and a higher one may lie there.", "A path with a saddle 0.18 eV lower was passed over, for its poorer product or its other stages."]}}, "log10_rate_of_the_fastest_reaction_per_site_per_second": {"r²SCAN+rVV10": [-20.0, -16.4, -14.0], "rev-vdW-DF2": [-20.1, -16.5, -14.1], "optB88-vdW": [-16.2, -13.4, -11.4], "HSE06-D3(BJ)": [-20.8, -17.1, -14.5], "ωB97M-V": [-24.4, -20.1, -17.0], "spread": [8.2, 6.7, 5.6]}, "notes_on_the_results": {"doubts": ["The bound molecule comes within 2.7 Å of its periodic image, so its energy includes that contact."]}}}, "inhibitor_on_the_clean_surfaces": {"Ru(0001)": {"cell": "1.01 nm², 64 atoms before the gas, 3×3 k-points and 540 eV", "whole_molecule": {"held_by": "4 bonds between its C and the face's Ru", "shortest_distances_Å": {"its C to the face's Ru": 2.16}, "its_most_stretched_bond": "C–C, by 4%", "bader_charge_of_the_bound_molecule_e": -0.35, "binding_energy_eV": {"r²SCAN+rVV10": -2.93, "rev-vdW-DF2": -2.48, "optB88-vdW": -2.23, "spread": "0.70 eV (24%)"}, "vibrations": "calculated", "desorption": {"log10_prefactor_per_second_at_250_C": 18.4, "log10_rate_constant_per_second": {"r²SCAN+rVV10": [-16.4, -9.8, -5.2], "rev-vdW-DF2": [-11.1, -5.5, -1.6], "optB88-vdW": [-8.1, -3.0, 0.4], "spread": [8.3, 6.8, 5.6]}}}, "fastest_reaction_by_r²SCAN+rVV10_at_250_C": {"equation": "phenol → OPh* + H*, by O–H scission", "doubts": ["Some of these results are doubtful; see the notes after them."], "sort": "scission of its O–H bond", "lengths_at_its_top_Å": {"O–H, parting": 1.3}, "bader_charge_of_the_gas's_atoms_at_its_end_e": -1.01, "barrier_eV": {"r²SCAN+rVV10": 0.41, "rev-vdW-DF2": 0.37, "optB88-vdW": 0.39, "spread": "0.04 eV (10%)"}, "top_eV": {"r²SCAN+rVV10": -2.51, "rev-vdW-DF2": -2.12, "optB88-vdW": -1.84, "spread": "0.67 eV (27%)"}, "vibrations": "calculated", "log10_prefactor_per_second_at_250_C": 12.8, "notes_on_the_results": {"doubts": ["Its reaction energy is that of a lower form of the product, to which no way was calculated."]}}, "log10_rate_of_the_fastest_reaction_per_site_per_second": {"r²SCAN+rVV10": [5.4, 5.4, 5.3], "rev-vdW-DF2": [5.4, 5.4, 5.3], "optB88-vdW": [5.4, 5.4, 5.3], "spread": [0.0, 0.0, 0.0]}, "other_reactions": [{"equation": "phenol → C₆H₅O* + H*, by C–H scission"}]}, "Si₃N₄": {"cell": "1.16 nm², 105 atoms before the gas, 1×1 k-points and 540 eV", "whole_molecule": {"held_by": "1 hydrogen bond between its H and the face's N and 1 hydrogen bond between its O and the face's H", "shortest_distances_Å": {"its H to the face's N": 1.67, "its O to the face's H": 2.2}, "its_most_stretched_bond": "O–H, by 5%", "bader_charge_of_the_bound_molecule_e": -0.07, "binding_energy_eV": {"r²SCAN+rVV10": -1.11, "rev-vdW-DF2": -1.01, "optB88-vdW": -1.17, "HSE06-D3(BJ)": -1.19, "ωB97M-V": -1.09, "spread": "0.18 eV (16%)"}, "vibrations": "calculated", "desorption": {"log10_prefactor_per_second_at_250_C": 17.8, "log10_rate_constant_per_second": {"r²SCAN+rVV10": [5.7, 8.0, 9.6], "rev-vdW-DF2": [6.8, 8.9, 10.3], "optB88-vdW": [5.0, 7.5, 9.1], "HSE06-D3(BJ)": [4.8, 7.3, 8.9], "ωB97M-V": [5.9, 8.2, 9.7], "spread": [2.0, 1.6, 1.4]}}}, "fastest_reaction_by_r²SCAN+rVV10_at_250_C": {"equation": "phenol → OPh* + H*, by O–H scission, opening one of the face's Si–N bonds", "sort": "scission of its O–H bond", "lengths_at_its_top_Å": {"O–H, parting": 2.26, "N–Si, parting": 1.92, "H–N, forming": 1.02, "O–Si, forming": 2.34}, "bader_charge_of_the_gas's_atoms_at_its_end_e": -0.49, "barrier_eV": {"r²SCAN+rVV10": 1.2, "rev-vdW-DF2": 1.13, "optB88-vdW": 1.19, "HSE06-D3(BJ)": 1.25, "ωB97M-V": 1.27, "spread": "0.14 eV (12%)"}, "top_eV": {"r²SCAN+rVV10": 0.1, "rev-vdW-DF2": 0.12, "optB88-vdW": 0.02, "HSE06-D3(BJ)": 0.07, "ωB97M-V": 0.18, "spread": "0.16 eV (160%)"}, "vibrations": "calculated", "log10_prefactor_per_second_at_250_C": 12.7}, "log10_rate_of_the_fastest_reaction_per_site_per_second": {"r²SCAN+rVV10": [-2.1, -1.5, -1.6], "rev-vdW-DF2": [-2.2, -1.8, -1.8], "optB88-vdW": [-1.5, -0.8, -0.8], "HSE06-D3(BJ)": [-2.3, -1.3, -1.4], "ωB97M-V": [-3.0, -2.3, -2.0], "spread": [1.5, 1.5, 1.2]}, "other_reactions": [{"equation": "NH₂* + phenol → OPh* + NH₃", "r²SCAN+rVV10": {"reaction_energy_with_the_by_product_in_the_gas_eV": -0.73}}]}}, "inhibitor_layers": {"Ru(0001)": {"form": "a layer of C₆H₅O from phenol, held by C–Ru and O–Ru bonds (phenol → C₆H₅O* + ½ H₂)", "molecules_in_the_cell": 4, "molecules_per_nm2": 2.5, "height_Å": 2.6, "bonds_to_the_face": {"O–Ru": {"for_each_molecule": 1.0, "mean_Å": 2.12}, "C–Ru": {"for_each_molecule": 5.2, "mean_Å": 2.29}}, "share_of_the_face_hidden_from_above": 0.9, "widest_opening_from_above_Å": 1.5, "widest_opening_with_one_missing_Å": 4.9, "energy_of_adding_the_first_eV": {"r²SCAN+rVV10": -3.11, "rev-vdW-DF2": -2.7, "optB88-vdW": -2.52, "spread": "0.59 eV (19%)"}}, "Si₃N₄": {"form": "a layer of C₆H₅O and H from phenol, held by O–Si bonds, in which each molecule has opened one of the face's own bonds (phenol → C₆H₅O* + H*)", "doubts": ["Some of these results are doubtful; see the notes after them."], "molecules_in_the_cell": 2, "molecules_per_nm2": 1.7, "height_Å": 4.6, "bonds_to_the_face": {"O–Si": {"for_each_molecule": 1.0, "mean_Å": 1.67}}, "share_of_the_face_hidden_from_above": 0.52, "widest_opening_from_above_Å": 4.8, "widest_opening_with_one_missing_Å": 8.1, "face's_protons_left_in_the_cell": {"N–H": 17}, "energy_of_adding_the_first_eV": {"r²SCAN+rVV10": -1.89, "rev-vdW-DF2": -1.61, "optB88-vdW": -1.81, "HSE06-D3(BJ)": -1.89, "ωB97M-V": -1.92, "spread": "0.31 eV (16%)"}, "notes_on_the_results": {"doubts": ["Its first molecule's energy is -1.89 eV in r²SCAN+rVV10, where the separate calculation of its reactions on the clean face gave -1.45, at another site or in another pose or cell."]}}}, "precursor_on_a_full_layer": {"Ru(0001)": {"cell": "1.57 nm², with 148 atoms in the slab and its layer, 2×2 k-points and a cutoff of 540 eV", "not_searched": ["The clean face's reaction Ru(EtCp)₂ → Ru(EtCp)* + EtCp* wasn't searched here.", "The products of an attack at the O that anchors the inhibitor, with a ligand going to the face's Ru didn't keep their bonds as DFT relaxed them."], "whole_molecule": {"held_by": "no bond or hydrogen bond, going by distances", "shortest_distances_Å": {"its H to an inhibitor's O": 2.24}, "height_of_its_Ru_above_the_undisturbed_layer's_highest_heavy_atom_Å": 3.8, "bader_charge_of_the_bound_molecule_e": 0.0, "binding_energy_eV": {"r²SCAN+rVV10": -0.96, "rev-vdW-DF2": -0.83, "optB88-vdW": -1.11, "spread": "0.28 eV (29%)"}, "vibrations": "estimated", "desorption": {"log10_prefactor_per_second_at_250_C": 18.2, "log10_rate_constant_per_second": {"r²SCAN+rVV10": [8.2, 10.1, 11.4], "rev-vdW-DF2": [9.7, 11.3, 12.4], "optB88-vdW": [6.3, 8.6, 10.2], "spread": [3.4, 2.7, 2.2]}}}, "fastest_reaction_by_r²SCAN+rVV10_at_250_C": {"equation": "Ru(EtCp)₂ → C₁₄H₁₇Ru* + H*, by C–H scission", "doubts": ["Some of these results are doubtful; see the notes after them."], "sort": "scission of one of its C–H bonds", "lengths_at_its_top_Å": {"C–H, parting": 1.57}, "barrier_eV": {"r²SCAN+rVV10": 2.75, "rev-vdW-DF2": 2.63, "optB88-vdW": 2.44, "spread": "0.31 eV (11%)"}, "reaction_energy_eV": {"r²SCAN+rVV10": 0.94, "rev-vdW-DF2": 1.05, "optB88-vdW": 0.63, "spread": "0.42 eV (45%)"}, "vibrations": "estimated", "log10_prefactor_per_second_at_250_C": 12.4, "notes_on_the_results": {"doubts": ["By r²SCAN+rVV10 at 250 °C its H could return within a second, so its rate holds only if that H is carried off.", "The search moved inhibitors by up to 4.7 Å across the face, and the energies include that. No barrier to those moves was calculated, so the layer may block more than this shows."]}}, "log10_rate_of_the_fastest_reaction_per_site_per_second": {"r²SCAN+rVV10": [-21.8, -18.0, -15.4], "rev-vdW-DF2": [-22.0, -18.1, -15.5], "optB88-vdW": [-16.3, -13.6, -11.7], "spread": [5.7, 4.5, 3.8]}}, "Si₃N₄": {"note": "These take the layer as given, though r²SCAN+rVV10 doesn't show it to stay at 150 or 350 °C.", "cell": "1.16 nm², with 131 atoms in the slab and its layer, 1×1 k-points and a cutoff of 540 eV", "whole_molecule": {"held_by": "no bond or hydrogen bond, going by distances", "shortest_distances_Å": {"its H to the face's H": 2.01}, "height_of_its_Ru_above_the_undisturbed_layer's_highest_heavy_atom_Å": -1.1, "bader_charge_of_the_bound_molecule_e": -0.01, "binding_energy_eV": {"r²SCAN+rVV10": -1.07, "rev-vdW-DF2": -0.95, "optB88-vdW": -1.32, "HSE06-D3(BJ)": -1.2, "ωB97M-V": -1.21, "spread": "0.37 eV (35%)"}, "vibrations": "estimated", "desorption": {"log10_prefactor_per_second_at_250_C": 18.2, "log10_rate_constant_per_second": {"r²SCAN+rVV10": [6.8, 9.0, 10.5], "rev-vdW-DF2": [8.2, 10.1, 11.4], "optB88-vdW": [3.8, 6.6, 8.5], "HSE06-D3(BJ)": [5.3, 7.8, 9.4], "ωB97M-V": [5.2, 7.7, 9.4], "spread": [4.4, 3.5, 2.9]}}}, "fastest_reaction_by_r²SCAN+rVV10_at_250_C": {"equation": "N–H* + Ru(EtCp)₂ → N–Ru(EtCp)* + EtCpH", "sort": "exchange of its EtCp with the face's N–H", "lengths_at_its_top_Å": {"N–H, parting": 1.39, "H–C, forming": 1.34, "Ru–N, forming": 2.15}, "barrier_eV": {"r²SCAN+rVV10": 2.77, "rev-vdW-DF2": 2.69, "optB88-vdW": 2.62, "HSE06-D3(BJ)": 3.0, "ωB97M-V": 3.29, "spread": "0.67 eV (24%)"}, "reaction_energy_with_the_by_product_in_the_gas_eV": {"r²SCAN+rVV10": 1.91, "rev-vdW-DF2": 1.84, "optB88-vdW": 1.55, "HSE06-D3(BJ)": 1.81, "ωB97M-V": 1.94, "spread": "0.39 eV (20%)"}, "desorption_barrier_of_the_by_product_eV": {"r²SCAN+rVV10": 0.94, "rev-vdW-DF2": 0.85, "optB88-vdW": 1.06, "HSE06-D3(BJ)": 0.77, "ωB97M-V": 0.71, "spread": "0.35 eV (37%)"}, "vibrations": "estimated", "log10_prefactor_per_second_at_250_C": 12.6}, "log10_rate_of_the_fastest_reaction_per_site_per_second": {"r²SCAN+rVV10": [-21.3, -17.6, -15.0], "rev-vdW-DF2": [-21.7, -17.9, -15.3], "optB88-vdW": [-17.1, -13.8, -11.8], "HSE06-D3(BJ)": [-22.5, -18.5, -15.8], "ωB97M-V": [-25.9, -21.3, -18.1], "spread": [8.8, 7.5, 6.3]}}}, "precursor_on_a_layer_with_one_molecule_missing": {"Ru(0001)": {"cell": "1.57 nm², with 136 atoms in the slab and its layer, 2×2 k-points and a cutoff of 540 eV", "not_searched": ["No further reaction was searched, since in the learned potential the precursor reacts freely with the face itself."], "whole_molecule": {"held_by": "no bond or hydrogen bond, going by distances", "shortest_distances_Å": {"its H to the face's Ru": 2.14}, "height_of_its_Ru_above_the_undisturbed_layer's_highest_heavy_atom_Å": 2.6, "bader_charge_of_the_bound_molecule_e": -0.03, "binding_energy_eV": {"r²SCAN+rVV10": -1.11, "rev-vdW-DF2": -0.88, "optB88-vdW": -1.14, "spread": "0.26 eV (23%)"}, "vibrations": "estimated", "desorption": {"log10_prefactor_per_second_at_250_C": 18.2, "log10_rate_constant_per_second": {"r²SCAN+rVV10": [6.4, 8.7, 10.2], "rev-vdW-DF2": [9.1, 10.9, 12.0], "optB88-vdW": [5.9, 8.3, 9.9], "spread": [3.2, 2.6, 2.1]}}}, "fastest_reaction_by_r²SCAN+rVV10_at_250_C": {"equation": "Ru(EtCp)₂ → C₁₄H₁₇Ru* + H*, by C–H scission", "doubts": ["Some of these results are doubtful; see the notes after them."], "sort": "scission of one of its C–H bonds", "lengths_at_its_top_Å": {"C–H, parting": 1.42}, "reaction_energy_eV": {"r²SCAN+rVV10": -1.77, "rev-vdW-DF2": -1.32, "optB88-vdW": -1.26, "spread": "0.51 eV (29%)"}, "vibrations": "estimated", "log10_prefactor_per_second_at_250_C": 13.0, "notes_on_the_results": {"doubts": ["Its saddle wasn't followed down to the reactants and the products."]}}}, "Si₃N₄": {"note": "These take the layer as given, though r²SCAN+rVV10 doesn't show it to stay at 150 or 350 °C.", "cell": "1.16 nm², with 118 atoms in the slab and its layer, 1×1 k-points and a cutoff of 540 eV", "whole_molecule": {"held_by": "no bond or hydrogen bond, going by distances", "shortest_distances_Å": {"its C to the face's H": 2.27}, "height_of_its_Ru_above_the_undisturbed_layer's_highest_heavy_atom_Å": -1.5, "bader_charge_of_the_bound_molecule_e": -0.01, "binding_energy_eV": {"r²SCAN+rVV10": -1.2, "rev-vdW-DF2": -1.11, "optB88-vdW": -1.5, "HSE06-D3(BJ)": -1.36, "ωB97M-V": -1.36, "spread": "0.39 eV (32%)"}, "vibrations": "estimated", "desorption": {"log10_prefactor_per_second_at_250_C": 18.2, "log10_rate_constant_per_second": {"r²SCAN+rVV10": [5.3, 7.8, 9.4], "rev-vdW-DF2": [6.4, 8.7, 10.2], "optB88-vdW": [1.7, 4.9, 7.0], "HSE06-D3(BJ)": [3.4, 6.3, 8.2], "ωB97M-V": [3.4, 6.2, 8.1], "spread": [4.7, 3.8, 3.2]}}}, "fastest_reaction_by_r²SCAN+rVV10_at_250_C": {"equation": "N–H* + Ru(EtCp)₂ → N–Ru(EtCp)* + EtCpH", "doubts": ["Some of these results are doubtful; see the notes after them."], "sort": "exchange of its EtCp with the face's N–H", "lengths_at_its_top_Å": {"N–H, parting": 1.43, "H–C, forming": 1.29, "Ru–N, forming": 2.14}, "reaction_energy_with_the_by_product_in_the_gas_eV": {"r²SCAN+rVV10": 2.16, "rev-vdW-DF2": 2.13, "optB88-vdW": 1.82, "HSE06-D3(BJ)": 2.04, "ωB97M-V": 2.16, "spread": "0.34 eV (16%)"}, "desorption_barrier_of_the_by_product_eV": {"r²SCAN+rVV10": 1.43, "rev-vdW-DF2": 1.37, "optB88-vdW": 1.55, "HSE06-D3(BJ)": 1.32, "ωB97M-V": 1.24, "spread": "0.31 eV (22%)"}, "vibrations": "estimated", "log10_prefactor_per_second_at_250_C": 13.1, "notes_on_the_results": {"doubts": ["Its saddle wasn't followed down to the reactants and the products."]}}}}, "comparison": {"about": "These are calculated steps on ideal slabs, and no forecast of whether or where a film grows, even where the methods agree. A rule that we built on such steps called 22 of 50 published cases of selective deposition rightly (44%), where always saying “no selectivity” gets 25. What follows comes from the same states as the rates above. The precursor's uptake is how often an empty site gains it for at least a second. Where the bound molecule stays that long, every collision is assumed to count, less any that a calculated saddle before that state turns back. Otherwise it's the collisions times the chance of its likeliest reaction that leaves its central atom there. It has a range where a product can fall back or carry that atom off, or where the whole molecule, if it ignored its neighbours, would fill most sites but leaves within a second, as the further step that uses that state up takes a second or no time. Where r²SCAN+rVV10 has a by-product leave within that second, its calculated exit is the further step, and gives no range. By our own criterion the inhibitor stays where a lone molecule takes the layer's form within 100 s at 100 Pa, and then can't return to the gas within a second. A form that loses an H to a metal, or an acidic one to a bare metallic nitride's N or a metal's adsorbed O (whose hop to the metal is assumed), stays instead unless it's over 0.2 eV uphill in free energy, with that H adsorbed or gone as H₂ at 0.1 Pa, and always where we lack the H's energy. The layer is then taken to be complete, unless heat removes one of its molecules, or takes one over the top of a scission on a metal (other than a β hydrogen's), within a second, which may only thin it, and the precursor then has no rate. Nor has it where a form that wouldn't last crosses such a top, or loses one of two fragments other than H, sooner than it returns to the gas. Otherwise, where no form stays the surface is taken to be clean, though a few molecules may still break there, and where only another form does, whose layer wasn't calculated, the precursor has no rate. A layer is full by our own cut-off on what a further molecule gains, and a missing molecule's site is as it was before the inhibitor came. Further bonds, cross-links and reactions of a molecule's leftover ligands are left out, and only a few sorts of loss were searched. A form that has given off a by-product is assumed not to return, though on a hydroxylated oxide it might, by taking a neighbouring OH's proton.", "the_inhibitor's_fate": {"Ru(0001)": {"note": "These leave out its decomposition, which has no calculated rate.", "r²SCAN+rVV10": ["stays unless it decomposes", "stays unless it decomposes", "stays unless it decomposes"], "rev-vdW-DF2": ["stays unless it decomposes", "stays unless it decomposes", "stays unless it decomposes"], "optB88-vdW": ["stays unless it decomposes", "stays unless it decomposes", "stays unless it decomposes"]}, "Si₃N₄": {"note": "These leave out its decomposition, which has no calculated rate.", "r²SCAN+rVV10": ["doesn't stay by the paths that were found", "stays", "stays in another form"], "rev-vdW-DF2": ["doesn't stay by the paths that were found", "stays", "stays in another form"], "optB88-vdW": ["stays", "stays", "stays in another form"], "HSE06-D3(BJ)": ["doesn't stay by the paths that were found", "stays", "stays in another form"], "ωB97M-V": ["doesn't stay by the paths that were found", "reacts too slowly to stay", "stays"]}}, "log10_of_the_precursor's_uptake_on_Ru(0001)_over_that_on_Si₃N₄": {"without the inhibitor": {"r²SCAN+rVV10": [24.2, 20.6, 18.1], "rev-vdW-DF2": [24.3, 20.7, 18.2], "optB88-vdW": [20.4, 17.5, 15.5], "spread": [3.9, 3.2, 2.7]}}, "at_250_C": {"the inhibitor": "By r²SCAN+rVV10, on Ru(0001) the inhibitor stays unless it decomposes, and on Si₃N₄ it stays. On Ru(0001) no rate is given for the layer's loss by heat or H₂. On Si₃N₄ no rate is given for the layer's loss by heat or H₂. By ωB97M-V, on Si₃N₄ it reacts too slowly to stay. The film's own surface is like Ru(0001), so in this model further doses of the inhibitor would fare on the film as they do there.", "without the inhibitor": "By r²SCAN+rVV10, on Ru(0001) the precursor binds by 3.2 eV and stays, and is assumed to be taken up at every collision, which is an upper limit, as any barrier on its way in is left out. On Ru(0001) its bound state already has a bond far longer than in the gas, and so is partly reacted. On Si₃N₄ the precursor is taken up by reacting (N–H* + Ru(EtCp)₂ → N–Ru(EtCp)* + EtCpH), at under 10^-10 s⁻¹. On Si₃N₄ part of that reaction's way has no calculated top, so the rate may be too high. On Si₃N₄ that reaction may have an easier way than the one that is given, so the rate may be too low. Its calculated uptake is at least tenfold faster on Ru(0001) by all 3 methods."}}, "run_times": {"about": "Measured hours of all the calculations that this pair draws on, most of which other records share. A card is a GPU.", "programs": ["dft", "dft", "PET-MAD-S 1.6.0", "simple-dftd3 1.7"], "r²SCAN+rVV10": {"core_hours": 1514.23, "card_hours": 0.31}, "rev-vdW-DF2": {"core_hours": 162.77}, "optB88-vdW": {"core_hours": 164.38}, "HSE06-D3(BJ)": {"core_hours": 22.85, "card_hours": 0.04}, "ωB97M-V": {"core_hours": 154.56, "card_hours": 0.07}, "searches, and other runs": {"core_hours": 485.1, "card_hours": 0.27}}}